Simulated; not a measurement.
{"molecule": "Zr(NCO)4", "what": "How tetrakis(isocyanato)zirconium ionises, takes up an electron and breaks into ions, in the gas", "formula": "C4N4O4Zr", "ligands": {"NCO": "isocyanato"}, "about": "Each species is calculated as one molecule in vacuum, in its lowest form found. Molecules are chosen to fill series, and some have never been made.", "series": ["The ions of M(NCO)4, in the gas", "The ions of ZrX4, in the gas", "The ions of ZrCl₄₋ₙ(NCO)ₙ, in the gas", "The ions of Zr(NCO)₄₋ₙ(NMe2)ₙ, in the gas", "The ions of Zr(NCO)₄₋ₙ(OMe)ₙ, in the gas", "Ions by the loss of NCO from M(NCO)4, in the gas", "Ions by the loss of X from ZrX4, in the gas"], "method": {"program": "PySCF 2.15.1, with density fitting. Our own code converges most of its orbitals, by direct minimisation, moves the atoms, and does some of its sums in a faster order.", "structures": "Relaxed in ωB97X-D3(BJ) and def2-TZVP (def2-SVP on C and H past 12 atoms), with core potentials beyond Kr, and with diffuse s and p functions for an anion. Differences of its forces gave the harmonic vibrations. Hirshfeld's charges and spins rest on spherical, spin-restricted Hartree–Fock atoms in their ground configurations, with fractional fillings.", "search": "A neutral's shapes, conformers and spins were searched with the learned potential OrbMol-v2, and then with DFT. Each ion was relaxed in its likely spins, first in def2-SVP, from the neutral's structure, from forms that the potential proposed and, with up to 8 atoms, from stretched and bent ones. It's the lowest form that any start reached, even if its bonds changed. Other isomers weren't searched for, and may lie lower.", "energies": "Differences of single points on those structures, with all electrons and scalar relativity (X2C), in x2c-TZVPPall with diffuse s, p and d functions (on H, x2c-TZVPall with a diffuse s). Each electronic state is the lowest found in ωB97X-D3(BJ), and the other methods start from it. Open shells are unrestricted, and so is a singlet where that was found to lower it. The main method is ωB97M-V, whose VV10 term is added after convergence, and B2GP-PLYP is a double hybrid. Each species has the spin that is lowest in ωB97M-V, unless all three other functionals put another lower. PBE0, and r²SCAN more so, tend to spread a hole or an extra electron too widely, which makes such ions too stable. An anion counts only if it holds its electron, in ωB97M-V and at its own structure, since the energy of one that doesn't depends on the basis.", "shared_terms": "Every method's value includes the same spin–orbit shift, from two-component X2C with Boettger's screening, in a split-valence basis, with 30% exact and 70% non-collinear Slater exchange, whose spin part is scaled where a transition metal's spin would otherwise change. In tests that scaling itself lowered a state by up to 0.14 eV (2% of an ionisation energy), and which states had it isn't recorded. The shift can also miss much of a degenerate level's lowering, which matters most in small radicals of heavy metals. Adiabatic values and thresholds are for 0 K, with the same unscaled zero-point energies. Vertical ones have none. An affinity is positive where the anion lies below the neutral.", "neutrals_whose_search_was_refined_in_PBE0-D3(BJ)_in_dft": ["Zr(NCO)4", "Zr(NCO)3", "NCO"]}, "checks_against_measurements": ["On 24 measured vertical ionisation energies of transition metals' compounds (d⁰ and d¹⁰ halides and oxides, metallocenes and two carbonyls), ωB97M-V is off by a mean of 0.22 eV (2.3%), which passes the limit of 5% that was set beforehand, as do its trends. It had no case like this one, so this counts as unchecked.", "On 23 measured adiabatic ionisation energies of transition metals' compounds (small oxides, carbonyls, Cp compounds and three monofluorides), ωB97M-V is off by a mean of 0.22 eV (2.9%), which passes the limit of 5% that was set beforehand, as do its trends. It had no case like this one, so this counts as unchecked.", "On 36 measured adiabatic electron affinities of transition metals' compounds (mostly oxides and carbonyls, with only two halides), ωB97M-V is off by a mean of 0.20 eV (9.8%), which passes the limit of 12% that was set beforehand, as do its trends. It had no case like this one, so this counts as unchecked.", "On 14 measured vertical detachment energies (two thirds of them of metal halides' closed-shell anions), ωB97M-V is off by a mean of 0.13 eV (2.7%), but that is too few to judge. It gave no value for 1 more. Its mean signed error is -2.0%, and its largest is 0.22 eV. Its differences between related molecules are 17% off, and 5 of the 5 that are clearly not zero have the right sign. The other methods' mean errors are PBE0-D3(BJ) 11.1% on 14, r²SCAN-D4 15.0% on 14, B2GP-PLYP-D3(BJ) 5.4% on 14, CCSD(T) 1.2% on 14.", "On 16 measured thresholds of dissociative ionisation (of halomethanes, three hydrides and three carbonyls), ωB97M-V is off by a mean of 0.25 eV (2.1%), which passes the limit of 3% that was set beforehand, as do its trends. It had no case like this one, so this counts as unchecked.", "Vertical affinities and the other thresholds have no check of their own."], "check_of_the_search": "120 of these molecules, of up to 25 atoms, were drawn at random and calculated again from other starts, with twice the search. Of 63 main-group ones, 59 kept their ionisation energies and adiabatic affinity within 0.05 eV (about 0.5% of an ionisation energy), and in 1 a value changed by over 0.2 eV or only one search found the ion. Of 57 with a transition metal, 54 kept their ionisation energies and adiabatic affinity within 0.05 eV (about 0.5% of an ionisation energy), and in none a value changed by over 0.2 eV or only one search found the ion.", "check_in_a_second_code": "Psi4 1.11 repeated ωB97M-V's single points for 56 small molecules drawn at random, from its own first guess and with no search for the electronic state. Of 99 adiabatic ionisation energies and affinities, 88 agree within 0.02 eV (about 0.2% of an ionisation energy, or 1% of an affinity), and 9 differ by over 0.1 eV. In 8 of those Psi4's total energies are the higher, as they would be if it stopped in a higher state. The median difference is 0.3 meV. ", "doubts": ["Some of these results are doubtful; see the notes after them."], "ionisation": {"vertical_ionisation_energy": {"eV": {"ωB97M-V": 11.17, "PBE0-D3(BJ)": 10.57, "r²SCAN-D4": 10.11, "B2GP-PLYP-D3(BJ)": 11.02}, "agreement": "They agree on its sign, and span 1.06 eV (9% of ωB97M-V's).", "of_which_eV": {"spin–orbit": 0.0}}, "adiabatic_ionisation_energy": {"eV": {"ωB97M-V": 10.66, "PBE0-D3(BJ)": 10.42, "r²SCAN-D4": 10.23, "B2GP-PLYP-D3(BJ)": 10.65}, "agreement": "They agree on its sign, and span 0.43 eV (4% of ωB97M-V's).", "of_which_eV": {"zero-point": -0.03, "spin–orbit": 0.0}}, "the_ion's_relaxation_from_the_neutral's_structure_in_ωB97M-V_eV": -0.48, "the_orbital_that_is_emptied_in_ωB97M-V": {"percent_on": {"N 2p": 63, "O 2p": 33}, "rms_radius_Å": 2.9, "without_that_electron_it_is_a": "doublet"}}, "attachment": {"vertical_electron_affinity": {"eV": {"ωB97M-V": 1.11, "PBE0-D3(BJ)": 1.23, "r²SCAN-D4": 1.11, "B2GP-PLYP-D3(BJ)": 1.05}, "agreement": "They agree on its sign, and span 0.18 eV (16% of ωB97M-V's).", "of_which_eV": {"spin–orbit": 0.0}}, "adiabatic_electron_affinity": {"eV": {"ωB97M-V": 1.74, "PBE0-D3(BJ)": 1.68, "r²SCAN-D4": 1.62, "B2GP-PLYP-D3(BJ)": 1.65}, "agreement": "They agree on its sign, and span 0.12 eV (7% of ωB97M-V's).", "of_which_eV": {"zero-point": 0.05, "spin–orbit": 0.0}}, "anion's_vertical_detachment_energy": {"eV": {"ωB97M-V": 2.57, "PBE0-D3(BJ)": 2.53, "r²SCAN-D4": 2.37, "B2GP-PLYP-D3(BJ)": 2.46}, "agreement": "They agree on its sign, and span 0.20 eV (8% of ωB97M-V's).", "of_which_eV": {"spin–orbit": 0.0}}, "the_ion's_relaxation_from_the_neutral's_structure_in_ωB97M-V_eV": -0.58, "the_extra_electron's_orbital_in_the_relaxed_anion_in_ωB97M-V": {"percent_on": {"Zr 4d": 71, "Zr 5s": 9, "C 2p": 8, "O 2p": 5}, "rms_radius_Å": 1.9, "without_that_electron_it_is_a": "singlet"}}, "breaking": {"a_threshold_is": "The least energy that an electron has to bring, for two parts at rest in their lowest forms. An ion can appear later than that, since no barrier or rate of breaking is calculated, and attachment happens only at the molecule's resonances, which aren't calculated either. A negative threshold means that the step gives out energy. To break a bond into neutrals or an ion pair, an electron usually has to excite the molecule first, which can take several eV more than the energy given. Only the breaks that are listed were calculated, and another, such as one within a ligand or the loss of H2 or HX, may need less.", "breaks": [{"parts": [{"species": "Zr(NCO)3", "name": "tris(isocyanato)zirconium", "spins": {"Zr(NCO)3": "doublet", "Zr(NCO)3⁺": "singlet", "Zr(NCO)3⁻": "singlet"}, "in_ωB97M-V_eV": {"adiabatic ionisation energy": 7.28, "adiabatic electron affinity": 1.52}}, {"species": "NCO", "name": "the neutral radical of the isocyanato ligand", "spins": {"NCO": "doublet", "NCO⁺": "triplet", "NCO⁻": "singlet"}, "in_ωB97M-V_eV": {"adiabatic ionisation energy": 11.67, "adiabatic electron affinity": 3.48}}], "thresholds": [{"bond dissociation energy at 0 K": "Zr(NCO)4 → Zr(NCO)3 + NCO", "eV": {"ωB97M-V": 5.1, "PBE0-D3(BJ)": 5.11, "r²SCAN-D4": 5.07, "B2GP-PLYP-D3(BJ)": 5.33}, "agreement": "They agree on its sign, and span 0.26 eV (5% of ωB97M-V's).", "of_which_eV": {"zero-point": -0.1, "spin–orbit": 0.0}}, {"dissociative ionisation": "e⁻ + Zr(NCO)4 → Zr(NCO)3⁺ + NCO + 2 e⁻", "eV": {"ωB97M-V": 12.37, "PBE0-D3(BJ)": 12.32, "r²SCAN-D4": 12.25, "B2GP-PLYP-D3(BJ)": 12.56}, "agreement": "They agree on its sign, and span 0.31 eV (3% of ωB97M-V's).", "of_which_eV": {"zero-point": -0.07, "spin–orbit": 0.0}, "dissociation_energy_of_Zr(NCO)4⁺_into_these_in_ωB97M-V_eV": 1.72}, {"dissociative ionisation": "e⁻ + Zr(NCO)4 → Zr(NCO)3 + NCO⁺ + 2 e⁻", "eV": {"ωB97M-V": 16.77, "PBE0-D3(BJ)": 16.83, "r²SCAN-D4": 16.8, "B2GP-PLYP-D3(BJ)": 17.04}, "agreement": "They agree on its sign, and span 0.27 eV (2% of ωB97M-V's).", "of_which_eV": {"zero-point": -0.13, "spin–orbit": 0.0}, "dissociation_energy_of_Zr(NCO)4⁺_into_these_in_ωB97M-V_eV": 6.11}, {"dissociative attachment": "e⁻ + Zr(NCO)4 → Zr(NCO)3⁻ + NCO", "eV": {"ωB97M-V": 3.58, "PBE0-D3(BJ)": 3.71, "r²SCAN-D4": 3.68, "B2GP-PLYP-D3(BJ)": 3.89}, "agreement": "They agree on its sign, and span 0.31 eV (9% of ωB97M-V's).", "of_which_eV": {"zero-point": -0.14, "spin–orbit": 0.0}, "dissociation_energy_of_Zr(NCO)4⁻_into_these_in_ωB97M-V_eV": 5.32}, {"dissociative attachment": "e⁻ + Zr(NCO)4 → Zr(NCO)3 + NCO⁻", "eV": {"ωB97M-V": 1.61, "PBE0-D3(BJ)": 1.7, "r²SCAN-D4": 1.72, "B2GP-PLYP-D3(BJ)": 1.73}, "agreement": "They agree on its sign, and span 0.12 eV (7% of ωB97M-V's).", "of_which_eV": {"zero-point": -0.08, "spin–orbit": 0.0}, "dissociation_energy_of_Zr(NCO)4⁻_into_these_in_ωB97M-V_eV": 3.36}, {"ion pair": "e⁻ + Zr(NCO)4 → Zr(NCO)3⁺ + NCO⁻ + e⁻", "eV": {"ωB97M-V": 8.89, "PBE0-D3(BJ)": 8.91, "r²SCAN-D4": 8.9, "B2GP-PLYP-D3(BJ)": 8.96}, "agreement": "They agree on its sign, and span 0.07 eV (1% of ωB97M-V's).", "of_which_eV": {"zero-point": -0.05, "spin–orbit": 0.0}}]}], "notes": ["In ωB97M-V the lowest dissociative ionisation here is e⁻ + Zr(NCO)4 → Zr(NCO)3⁺ + NCO + 2 e⁻, at 12.37 eV. It's the lowest in the other methods too.", "In ωB97M-V the lowest dissociative attachment here is e⁻ + Zr(NCO)4 → Zr(NCO)3 + NCO⁻, at 1.61 eV. It's the lowest in the other methods too."]}, "structures": [{"species": "Zr(NCO)4", "spin": "singlet", "in_ωB97X-D3(BJ)": {"parts": [{"part": "Zr", "count": 1, "Hirshfeld_charge_e": 0.97}, {"part": "NCO", "count": 4, "distances_Å": {"Zr–N": 2.025}, "Hirshfeld_charge_e": -0.24}], "angles_degrees": {"N–Zr–N": [109, 110]}, "zero_point_energy_eV": 1.45, "atoms_Å": "Zr 0.000 0.000 0.000; O -4.288 -0.964 0.112; C -3.152 -0.704 0.085; N -1.977 -0.435 0.055; O 1.977 -1.726 3.528; C 1.453 -1.266 2.594; N 0.910 -0.790 1.627; O 1.746 -1.709 -3.655; C 1.286 -1.257 -2.683; N 0.811 -0.790 -1.679; O 0.549 4.363 -0.037; C 0.403 3.206 -0.025; N 0.253 2.009 -0.012"}}, {"species": "Zr(NCO)4⁺", "spin": "doublet", "⟨S²⟩_in_ωB97M-V": 0.77, "starts_relaxed": {"by the learned potential": 34, "by DFT": 3}, "in_ωB97X-D3(BJ)": {"parts": [{"part": "Zr", "count": 1, "Hirshfeld_charge_e": 1.07, "Hirshfeld_spin": -0.03}, {"part": "NCO", "count": 2, "distances_Å": {"Zr–N": 1.976}, "Hirshfeld_charge_e": -0.12, "Hirshfeld_spin": 0.0}, {"part": "NCO", "count": 2, "distances_Å": {"Zr–N": 2.089}, "Hirshfeld_charge_e": 0.09, "Hirshfeld_spin": 0.52}], "angles_degrees": {"N–Zr–N": [74, 115, 116]}, "zero_point_energy_eV": 1.416, "atoms_Å": "Zr 0.000 0.000 0.000; O -4.090 -1.408 -0.450; C -3.001 -1.051 -0.332; N -1.845 -0.677 -0.206; O 2.587 -2.253 2.832; C 1.878 -1.624 2.175; N 1.128 -0.956 1.475; O 3.266 -2.431 -1.788; C 2.392 -1.778 -1.415; N 1.464 -1.085 -1.015; O 0.336 4.332 -0.194; C 0.267 3.182 -0.138; N 0.200 1.965 -0.079"}}, {"species": "Zr(NCO)4⁻", "spin": "doublet", "⟨S²⟩_in_ωB97M-V": 0.75, "starts_relaxed": {"by the learned potential": 34, "by DFT": 3}, "in_ωB97X-D3(BJ)": {"parts": [{"part": "Zr", "count": 1, "Hirshfeld_charge_e": 0.75, "Hirshfeld_spin": 0.79}, {"part": "NCO", "count": 4, "distances_Å": {"Zr–N": 2.122}, "Hirshfeld_charge_e": -0.44, "Hirshfeld_spin": 0.05}], "angles_degrees": {"N–Zr–N": [100, 131]}, "zero_point_energy_eV": 1.399, "atoms_Å": "Zr 0.000 0.000 0.000; O -4.382 -0.464 0.917; C -3.228 -0.354 0.656; N -2.071 -0.247 0.390; O 1.700 -2.591 3.264; C 1.258 -1.884 2.417; N 0.817 -1.171 1.570; O 2.634 -1.391 -3.372; C 1.916 -1.033 -2.496; N 1.189 -0.677 -1.622; O 0.085 4.420 -0.843; C 0.074 3.258 -0.598; N 0.065 2.092 -0.348"}}], "notes_on_the_results": {"doubts": ["The methods disagree on the spin of Zr(NCO)3⁻: the triplet is lower in PBE0-D3(BJ), by up to 0.02 eV. The relaxed Zr(NCO)3⁻ is taken as the singlet in every method.", "In the reference determinant of B2GP-PLYP-D3(BJ), Zr(NCO)3⁻ is a mixture of spins (⟨S²⟩ is 0.61, against 0.00 for a pure singlet), which makes B2GP-PLYP-D3(BJ) less sure.", "In r²SCAN-D4 the adiabatic ionisation energy is above the vertical one, by up to 0.15 eV in electronic energy, which a method's own lowest structures and states couldn't give. These are single points on ωB97X-D3(BJ)'s, so at least one of the two values is poor there."]}, "run_times": ["ωB97X-D3(BJ) relaxations of a neutral species, with its vibrations, and its single points in four functionals and with spin–orbit coupling, and its ions at that structure, its Hartree–Fock orbitals and its dipole in small fields, in PySCF (13 atoms): 1,095 s on 16 vCPUs (Intel Xeon).", "search over the ions' shapes, conformers and spins, with the learned potential OrbMol-v2, 3 runs (3 to 13 atoms): 12 to 62 s each on 4 vCPUs (AMD EPYC).", "ωB97X-D3(BJ) relaxations of a cation, with its vibrations, and its single points in four functionals and with spin–orbit coupling, in PySCF (13 atoms): 867 s on 16 vCPUs (AMD EPYC).", "ωB97X-D3(BJ) relaxations of an anion, with its vibrations, and its single points in four functionals and with spin–orbit coupling, in PySCF (13 atoms): 1,465 s on 16 vCPUs (AMD EPYC).", "ωB97X-D3(BJ) relaxations of a neutral species, with its vibrations, and its single points in four functionals and with spin–orbit coupling, and its ions at that structure, its Hartree–Fock orbitals and its dipole in small fields, in PySCF (10 atoms): 2,358 s on 8 vCPUs (Intel Xeon).", "ωB97X-D3(BJ) relaxations of a cation, with its vibrations, and its single points in four functionals and with spin–orbit coupling, in PySCF (10 atoms): 1,150 s on 8 vCPUs (AMD EPYC).", "ωB97X-D3(BJ) relaxations of an anion, with its vibrations, and its single points in four functionals and with spin–orbit coupling, in PySCF (10 atoms): 2,043 s on 8 vCPUs (AMD EPYC).", "ωB97X-D3(BJ) relaxations of a neutral species, with its vibrations, and its single points in four functionals and with spin–orbit coupling, and its ions at that structure, its Hartree–Fock orbitals and its dipole in small fields, in PySCF (3 atoms): 92 s on 4 vCPUs (AMD EPYC).", "ωB97X-D3(BJ) relaxations of a cation, with its vibrations, and its single points in four functionals and with spin–orbit coupling, in PySCF (3 atoms): 102 s on 4 vCPUs (AMD EPYC).", "ωB97X-D3(BJ) relaxations of an anion, with its vibrations, and its single points in four functionals and with spin–orbit coupling, in PySCF (3 atoms): 67 s on 4 vCPUs (AMD EPYC)."]}